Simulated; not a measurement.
{"formula": "SrSe", "space_group": "Fm-3m", "property": "the elastic constants, and the bulk, shear and Young's moduli", "method": {"name": "small strains, starting from the crystal as relaxed in PBE+D3", "program": "our DFT code", "run_in": "PBE+D3", "as_run": ["Our DFT code strained the relaxed crystal, in PBE+D3."], "in_general": "The cell is strained slightly along each independent direction, its atoms are relaxed, and the elastic constants are read from the stresses, in the ground state's own method and magnetic order. The moduli are Hill's means for a dense polycrystal at 0 K. They say how a perfect crystal gives at first, and nothing of when it yields or breaks. Our DFT code, VASP or ABINIT gives the forces and stresses, and our own scripts fit the constants to them. Outside our DFT code they also relax the atoms, and they correct VASP's stress for its cutoff."}, "notes": ["Our DFT code strained the relaxed crystal, in PBE+D3."], "structure": {"cell": {"a": 6.213}, "sites": [["Sr", "4a", 0, 0, 0], ["Se", "4b", 0.5, 0.5, 0.5]], "relaxed_in": "PBE+D3", "starting_structure": "a measured one from the Crystallography Open Database"}, "values": {"bulk_modulus_in_GPa": 45, "shear_modulus_in_GPa": 29, "Young's_modulus_in_GPa": 72}, "notes_on_the_results": {"notes": ["Elastic constants in GPa (atoms relaxed under strains of about 1%): C₁₁ = 108, C₁₂ = 13.3, C₄₄ = 21.0.", "A polycrystal, by Hill's mean: bulk modulus 44.9 GPa, shear modulus 29.3 GPa, Young's modulus 72.2 GPa, Poisson's ratio 0.23."]}, "run_times": {"this_calculation": ["Our DFT code, PBE+D3 relaxation in a fixed cell for the elastic constants, 2 runs (2 atoms, 7×7×7 k-mesh, 1 step): 2 s each on 4 vCPUs (Intel Xeon)."]}}